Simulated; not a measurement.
{"title": "Diffusion of Cu through TiN, by Ti vacancies", "series": ["Cu in conducting nitrides, on a metal's site", "Guests in TiN, on the Ti site"], "method": "Plane-wave PAW DFT in our DFT code, in a neutral periodic cell of the ideal crystal, of fixed size, at 0 K, with no zero-point energy or spin–orbit coupling. The learned potential PET-OMat-S 1.0 proposed starting structures, and gives none of the values. r²SCAN relaxed them with quicker settings: a 2×2×2 k-mesh, a smearing of 0.2 eV, coarser grids, larger cores for a host's late metals, and plane waves that fade out around 390 eV. r²SCAN's energies are single points at those structures, on a 6×6×6 mesh (interpolated from a coarser one) with that cutoff at 510 eV and a search for lower electronic and magnetic states, and are extrapolated from a smearing of 0.1 eV to none. PBEsol, RPBE and optB86b-vdW gave single points on the coarse mesh, with spin only where r²SCAN has moments and with those structures stretched to each one's own lattice, and take r²SCAN's correction for the mesh. HSE06 did likewise at r²SCAN's lattice, for r²SCAN's lowest form and highest saddle alone, though a hybrid on so coarse a mesh is unreliable in a conductor.", "search": "The potential found 4 forms and tried 27 paths between them. r²SCAN then made 5 relaxations, screened the saddles that could matter by single points, and made 2 climbing-image elastic bands, from bent starts. No saddle's vibrations were calculated. The search allows one vacancy, within 5.4 Å of the guest, and at most one host atom on a wrong site, so it leaves out clusters of vacancies. This is diffusion through the perfect lattice, while in a real film grain boundaries are often much faster.", "definitions": "The migration barrier is the highest saddle of the lowest path found on which the guest can travel without end, over the defect's lowest form. The pair has to travel as a whole, so the vacancy must also get round the guest, or leave it and come back. A binding energy is positive where the two attract. The activation energies are the highest saddle over the lone guest on its site, with and without the cost of making the vacancy, and hold at low temperature while few guests are paired. But where a vacancy costs less than the binding energy, most guests on these sites are paired in equilibrium, so the one with equilibrium vacancies counts from the pair, and equals the migration barrier. Clusters aren't allowed for. A guest that prefers another sort of site has to pay that difference too. A removed host atom goes to a reservoir at either of two limits. Each is where the host meets that pure element (hexagonal close-packed Ti; N₂ gas) or, if that comes first, where the other element's vacancies cost nothing. Each method has its own limits, which are named as in r²SCAN. These are outer bounds, which ignore antisites, the host's other compounds and any that the guest would form. A relaxation volume is by how much the defect would swell a free crystal, and directions are on the conventional cell's three axes.", "known_errors": "Against measurements, the main method's activation energies with equilibrium vacancies, taken at a pure element's chemical potential or midway between the two and not at these records' narrower limits, were 51% off on average (2.25 eV, and at worst 101% too high, for Mo in MoSi₂) for 10 cases in TiC, ZrC, NbC, NiAl, MoSi₂, TiSi₂, CoSi₂ and TiN, and 9 were too high. That misses our mark for the values. The other functionals erred alike. The cell's size and the search's limits explain a part. The rest, which wasn't tested, is probably that real samples are off stoichiometry, and diffuse by clusters of defects or along boundaries. So diffusion in a real film may be many decades faster. The barrier wasn't checked apart from the other terms. In tests, a final mesh 1.6 times as dense moved 9 barriers by 0.01 eV on average (0.4% of their size, and 0.03 eV at most), and 21 vacancies' formation energies by 0.03 eV on average (1.4% of their size, and 0.13 eV at most). Cells of twice the size moved 14 barriers by 0.09 eV on average (3.0% of their size, and 0.39 eV at most), and 12 vacancies' formation energies by 0.07 eV on average (2.3% of their size, and 0.29 eV at most). VASP in our DFT code's place moved 7 barriers by 0.01 eV on average (0.3% of their size, and 0.02 eV at most), and 4 vacancies' formation energies by 0.01 eV on average (0.3% of their size, and 0.02 eV at most). The search can miss a lower path or form. Of 53 routes that a test searched again, twice as hard and with other potentials, 4 ended with a saddle or a resting form over 0.1 eV lower, and 2 with one that much higher, by up to 23% of the barrier. Binding energies are less sure in proportion. The denser mesh moved 7 of them by 0.03 eV on average (9% of their size, and 0.06 eV at most), and the larger cells moved 10 by 0.04 eV (10%, and 0.14 eV at most).", "host": {"name": "TiN", "structure": "rock salt", "space_group": "Fm-3m (225)", "r²SCAN lattice constants, Å": [4.232, 4.232, 4.232], "r²SCAN bulk modulus, GPa": 296, "supercell": "128 sites, at least 11.97 Å from their images", "formation energy, eV per atom": {"r²SCAN": -1.95, "PBEsol": -1.93, "RPBE": -1.52, "optB86b-vdW": -1.94}, "r²SCAN mean Bader charges, e": {"Ti": 1.83, "N": -1.83}, "r²SCAN chemical potentials, in eV from the pure elements'": {"Ti-rich (where N vacancies cost nothing)": {"Ti": -0.89, "N": -3.01}, "N-rich (where Ti vacancies cost nothing)": {"Ti": -3.11, "N": -0.8}}}, "values": {"migration barrier, eV": {"r²SCAN": 2.93, "PBEsol": 3.01, "RPBE": 2.64, "optB86b-vdW": 2.94, "HSE06": 2.96}, "vacancy's formation energy, eV": {"against pure Ti": {"r²SCAN": 3.11, "PBEsol": 3.63, "RPBE": 2.75, "optB86b-vdW": 3.46}, "Ti-rich (where N vacancies cost nothing)": {"r²SCAN": 2.22, "PBEsol": 2.54, "RPBE": 1.76, "optB86b-vdW": 2.52}, "N-rich (where Ti vacancies cost nothing)": {"r²SCAN": 0.0, "PBEsol": 0.0, "RPBE": 0.0, "optB86b-vdW": 0.0}}, "activation energy with equilibrium vacancies, eV": {"Ti-rich (where N vacancies cost nothing)": {"r²SCAN": 5.16, "PBEsol": 5.56, "RPBE": 4.41, "optB86b-vdW": 5.47}, "N-rich (where Ti vacancies cost nothing)": {"r²SCAN": 2.94, "PBEsol": 3.02, "RPBE": 2.65, "optB86b-vdW": 2.96}}, "binding energy of the lowest pair, eV": {"r²SCAN": -0.02, "PBEsol": -0.02, "RPBE": 0.0, "optB86b-vdW": -0.01}, "activation energy at a fixed concentration of vacancies, eV": {"r²SCAN": 2.94, "PBEsol": 3.02, "RPBE": 2.65, "optB86b-vdW": 2.96}, "r²SCAN binding energy of a pair 5.18 Å apart, eV": -0.04, "the path's highest hop that moves the guest": {"in which": "the guest moves 1.83 Å", "its top over the lowest pair, eV": {"r²SCAN": 0.27, "PBEsol": 0.3, "RPBE": 0.17, "optB86b-vdW": 0.29}}, "directions": "That barrier is for travel in all three dimensions.", "agreement": "r²SCAN, PBEsol, RPBE and optB86b-vdW put the migration barrier from 2.64 to 3.01 eV, a spread of 13% of r²SCAN's value."}, "rates": {"about": "Each is log₁₀ of a rate in s⁻¹, as ν exp(−E/kT) with that functional's energy. ν is 5.9 THz, the frequency in a sine-shaped well of the limiting hop's r²SCAN height, length and mass. That leaves out the entropy and the number of equivalent hops, which can add two or more decades, and an error of 0.1 eV is 0.75 decades at 400 °C.", "one pair's passages over the highest saddle": {"100 °C": {"r²SCAN": -26.8, "PBEsol": -27.9, "RPBE": -22.9, "optB86b-vdW": -27.0}, "400 °C": {"r²SCAN": -9.2, "PBEsol": -9.7, "RPBE": -7.0, "optB86b-vdW": -9.3}, "800 °C": {"r²SCAN": -1.0, "PBEsol": -1.4, "RPBE": 0.4, "optB86b-vdW": -1.1}}}, "the lowest form, in r²SCAN": {"form": "The guest is on a site of Ti, 0.16 Å from its centre. Empty site: Ti (4.1 Å from the guest).", "guest's nearest atoms' distances, Å": {"N": [2.01, 2.19, 2.19, 2.2, 2.21, 2.33]}, "guest's Bader charge, e": 0.76, "guest's Bader volume, Å³": 9.0, "guest's moment, μB": 0.0, "relaxation volume, Å³": -2.7, "atoms around the guest (x y z from it, Å)": "N 2.01 0.01 0.01; N -0.16 0.01 -2.18; N -0.16 -2.19 0.01; N -0.16 2.20 0.01; N -0.16 0.01 2.20; N -2.33 0.01 0.01; Ti 2.00 0.01 -2.02; Ti 2.00 -2.02 0.01; Ti 2.00 2.04 0.01; Ti 2.00 0.01 2.04; Ti -0.16 -2.09 -2.08; Ti -0.17 2.10 -2.08; Ti -0.17 -2.08 2.11; Ti -0.16 2.10 2.11; Ti -2.25 0.01 -2.06; Ti -2.25 -2.07 0.01; Ti -2.25 2.09 0.02; Ti -2.25 0.01 2.09"}, "the highest saddle, in r²SCAN": {"on a hop in which": "an atom of Ti moves 2.87 Å", "that atom's nearest atoms' distances, Å": {"N": [1.84, 1.9, 1.97, 2.19]}, "guest's nearest atoms' distances, Å": {"N": [1.95, 1.99, 2.09, 2.26, 2.47], "Ti": [2.51]}, "guest's Bader charge, e": 0.66, "guest's Bader volume, Å³": 9.1, "guest's moment, μB": 0.0, "relaxation volume, Å³": 3.3, "atoms around the guest (x y z from it, Å)": "N 0.13 -0.29 1.92; N 0.13 1.95 -0.35; N -2.04 -0.28 -0.34; N 2.18 -0.41 -0.39; N 0.19 -2.44 -0.31; Ti 0.91 -1.44 -1.84; Ti 0.13 1.88 1.82; N -0.05 -0.08 -2.63; Ti -2.00 -0.28 1.80; Ti -1.99 1.84 -0.33; Ti 2.22 1.75 -0.40; Ti 2.23 -0.29 1.78; Ti 0.13 -2.41 1.80; Ti -1.95 -2.36 -0.38; Ti 0.16 1.88 -2.46; Ti -2.02 -0.29 -2.44; N -1.98 1.84 1.80; N 2.23 1.82 1.77; Ti 2.40 -2.50 -0.18"}, "path": {"about": "Energies here are r²SCAN's with the quicker settings, over form A, which is the lowest with the final ones. These hops can be repeated without end, and each round advances the guest by 1.5 Å along [1 1 0] on average.", "forms": {"A": {"energy, eV": 0.0, "form": "The guest is on a site of Ti, 0.16 Å from its centre. Empty site: Ti (4.1 Å from the guest)."}, "B": {"energy, eV": 0.04, "form": "The guest is on a site of Ti, 0.58 Å from its centre. Empty site: Ti (2.4 Å from the guest)."}}, "hops": [{"from": "B", "to": "B", "in which": "an atom of Ti moves 2.87 Å", "top, eV": 2.92}, {"from": "B", "to": "B", "in which": "the guest moves 1.83 Å", "top, eV": 0.28}]}, "run_times": ["r²SCAN relaxation of the perfect supercell, in our DFT code (128 atoms): 56 s on 16 vCPUs (AMD EPYC).", "r²SCAN single points at the full cutoff, on the fine mesh with a search for lower electronic states, and on the coarse mesh, in our DFT code, 7 runs (127 to 128 atoms): 344 to 634 s each on 32 vCPUs (AMD EPYC, Intel Xeon).", "single points in PBEsol, RPBE, optB86b-vdW, in our DFT code, 4 runs (127 to 128 atoms): 116 to 842 s each on 8 vCPUs (AMD EPYC).", "relaxations of a reference crystal or molecule in each functional, in our DFT code, 8 runs (1 to 2 atoms): 6 to 13 s each on 8 vCPUs (AMD EPYC).", "a search for forms and paths with the learned potential PET-OMat-S 1.0, which only proposes structures (127 atoms): 736 s on 8 vCPUs (AMD EPYC).", "a stretch of the search for the lowest path, which is many r²SCAN relaxations and elastic bands, in our DFT code (127 atoms): 700 s on 16 vCPUs (AMD EPYC).", "single points in HSE06, in our DFT code (127 atoms): 48 s on one H200.", "a search for single sites' forms with the learned potential PET-OMat-S 1.0, which only proposes structures, 2 runs (127 to 128 atoms): 73 to 436 s each on 4 vCPUs (AMD EPYC).", "r²SCAN relaxations of one site, in our DFT code, 2 runs (127 to 128 atoms): 64 s each on 8 vCPUs (AMD EPYC)."]}